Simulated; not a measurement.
{"formula": "NiNb2O6", "space_group": "P4_2/mnm", "property": "Bader charges", "method": {"name": "r²SCAN+U (U = 2.4 eV on Ni), with Bader's analysis of the density", "program": "our DFT code", "known_error": "In our tests on over 100 crystals, our DFT code's and VASP's mean charges of an element differed by 0.01 e in the median, and by about 0.3 e at most, in perchlorates, where our DFT code's match a calculation with all the electrons."}, "notes": ["A Bader charge is not an oxidation state: in a salt it's usually smaller, and in an alloy it also counts how the atoms share the space.", "Our own script averages the atoms' charges, and gives any maximum of the density on a bond between two like atoms of a non-metal or metalloid to those atoms.", "The remaining notes are on the crystal's structure and ground state.", "In our tests on oxides of divalent Mn or Ni, the gap in r²SCAN with a U was mostly too narrow, by up to 1.8 eV.", "r²SCAN+U can choose the wrong magnetic order, or give one to a crystal that really has none."], "structure": {"cell": {"a": 4.733, "c": 9.098}, "sites": [["Ni", "2a", 0, 0, 0], ["Nb", "4e", 0, 0, 0.3315], ["O", "4f", 0.3097, 0.3097, 0], ["O", "8j", 0.2976, 0.2976, 0.3262]], "relaxed_in": "r²SCAN+U (U = 2.4 eV on Ni)", "starting_structure": "a calculated one from the Materials Project"}, "values": {"mean_charges_e": {"Ni": 1.4, "Nb": 2.91, "O": -1.2}, "mean_basin_volumes_Å3": {"Ni": 8.9, "Nb": 8.9, "O": 12.5}}, "ground_state": {"method": "r²SCAN+U", "program": "our DFT code", "energy_above_hull_meV_per_atom": 30, "magnetic_order": "antiferromagnetic"}, "notes_on_the_results": {"notes": ["The remaining notes are on the crystal's structure and ground state.", "The crystal lies 30 meV per atom above another structure of this formula, a measured one (COD 2002316) in space group Pbcn."]}, "run_times": {"this_property": ["Our DFT code, r²SCAN+U single point with Bader charges (36 atoms, 96 k-points, spin-polarised): 1.7 min on 16 vCPUs (AMD EPYC)."]}}